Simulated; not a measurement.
{"formula": "NaF", "space_group": "Fm-3m", "property": "relaxed structure and ground state", "method": {"name": "optB88-vdW", "program": "VASP 6.6.1", "in_general": "The crystal is relaxed with density functional theory in VASP, a plane-wave PAW code, using optB88-vdW, a nonlocal van der Waals functional, with spin. DFT starts from a learned potential's guess (PET-MAD or PET-OMat) where that lies near the starting structure, and from the starting structure too where the guess goes far. A few collinear magnetic orders are tried wherever a moment survives, and the relaxation keeps the starting symmetry unless such an order lowers it. All this is at 0 K, for perfectly ordered crystals, without zero-point energy, spin–orbit coupling or a Hubbard U. VASP gives the energies, forces and stresses, and our own optimiser moves the atoms and the cell, with the stress corrected for the finite cutoff."}, "structure": {"cell": {"a": 4.633}, "sites": [["Na", "4a", 0, 0, 0], ["F", "4b", 0.5, 0.5, 0.5]], "relaxed_in": "optB88-vdW", "starting_structure": "a measured one from the Crystallography Open Database", "before_relaxation": {"space_group": "Fm-3m", "cell": {"a": 4.634}, "sites": [["Na", "4a", 0, 0, 0], ["F", "4b", 0.5, 0.5, 0.5]]}}, "values": {"volume_Å3_per_atom": 12.43, "density_g_per_cm3": 2.8, "formation_energy_eV_per_atom": -2.934, "band_gap_eV": 6.38, "least_direct_gap_eV": 6.38, "magnetic_order": "none"}, "measured": ["Measured at 303 K: a = 4.634 Å (Deshpande, Acta Crystallographica, 1961; COD 9007457). The relaxed volume is 0.1% smaller."], "notes_on_the_results": {"notes": ["Relaxed NaF: space group Fm-3m, 2 atoms in the primitive cell, 12.43 Å³ per atom, 2.80 g/cm³", "Neighbours: Na has 6 F at 2.32 Å [NaF₆ octahedron]. F has 6 Na at 2.32 Å. The shortest Na–Na distance is 3.28 Å.", "Formation energy: −2.934 eV per atom, from bcc Na (space group Im-3m) and F₂ molecules.", "Magnetism: no moments survive from a start with parallel spins.", "Band gap (optB88-vdW): 6.38 eV, direct, at Γ."]}, "run_times": {"this_calculation": ["VASP, optB88-vdW single point, 2 runs (2 atoms): 8 s (6×6×6 k-mesh, spin-polarised, light settings) and 8 s (9×9×9 k-mesh) on 16 vCPUs.", "The learned potential PET-OMat, finite-difference Hessian to precondition DFT's relaxation (2 atoms): 16 s on 4 vCPUs (AMD EPYC).", "VASP, optB88-vdW relaxation (2 atoms, 6×6×6 k-mesh, 3 steps): 12 s on 16 vCPUs (AMD EPYC).", "VASP, optB88-vdW single point with band energies (2 atoms, 7×7×7 k-mesh, bands at 85 k-points): 12 s on 16 vCPUs (AMD EPYC).", "Together these used 12 vCPU-minutes."]}}